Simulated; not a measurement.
{"material": "amorphous Si₁O₀.₈N₀.₈ on SiGe₃", "family": "amorphous insulators on silicon, germanium and other cubic channels", "design": {"channel": "SiGe3", "host": "Si", "guest": null, "share": 0.4, "nitrogen": 0.5}, "what": "one periodic stack of amorphous Si₁O₀.₈N₀.₈ and SiGe₃(001), with two interfaces", "formula": "Ge64N52O52Si81", "method": "A stack is periodic, with two abrupt interfaces on SiGe₃(001), and has no native oxide, interlayer, hydrogen or fixed charge. The insulator has just enough extra anions to take the electrons of the faces' cut bonds. The channel is an unstrained, ordered cell of eight atoms, and not a random alloy. The insulator was melted and quenched between the faces by the learned potential PET-MAD, with every mass set to 25 u, under restraints that keep the channel whole, its back bonds free of anions, the anions apart and the film unpolarised. Then r²SCAN relaxed it for up to about eight steps at one k-point, with the channel's inner planes held, and lined up the two sides by the potentials at their atoms. The insulator's edges are medians over 5 cells of the glass alone, which PET-MAD quenched and r²SCAN relaxed. They are from PBE0 with 1/ε∞ of exact exchange, in one snapshot of PET-MAD's zero-point and 300 K vibrations. The channel's edges are HSE06's at r²SCAN's lattice, with the valence edge raised as spin–orbit coupling raises r²SCAN's. The code is our DFT code, but for the channel's lattice and spin–orbit shift and the glass's ε∞, which are VASP's.", "check_against_measurements": {"summary": "This method failed its check, against internal photoemission from one group on 12 channels and photoemission from seven groups on silicon. Between channels, a change in the insulator's conduction edge over the channel's valence edge was 0.68 eV off (root mean square), where 0.5 was allowed and predicting no change gives 0.70. A change of insulator was 0.69 eV off for electrons, against 0.64, and 0.87 for holes, against 0.92. Without silica, both were about twice as far off as predicting no change. Against internal photoemission, the conduction edges of insulators other than silica lay 0.5 eV too low on silicon, on average, and 0.5 eV too high on germanium. Barriers for holes were 0.7 eV too high on average, and Al₂O₃'s and HfO₂'s on silicon 0.9 to 2.3 eV too high. Nine of the alloy channels weren't compared, SiGe among them. The channel's gap, which the barrier for electrons subtracts, is unchecked, as are the density, the permittivity and the bonds.", "properties": {}}, "caveats": ["The potential feels no long-range field, and it sets where the ions near the interface end up, and so the interface's dipole. Melting eight pairs again in r²SCAN moved their mean barriers by up to 0.7 eV, and the standard errors leave that out.", "A stack has a gap if r²SCAN gives it over 0.3 eV at its one k-point. The others are averaged in, and the mean is unsound if they are the majority.", "By our own rule, a cell is partly crystallised if its cations' strongest Bragg peak is over half a perfect crystal's. Glassy ones have 0.15 to 0.4 of it, and some lie between.", "The hybrid's gaps of these glasses can miss those of real films by about 2 eV either way. Silica's is 9.9 eV against a measured 8.9 (Afanas'ev and Stesmans, 2000)."], "this_stack": {"electron_barrier_ev": null, "hole_barrier_ev": null, "r2scan_gap_at_one_k_point_ev": 0.025}, "mean_of_all_stacks": {"electron_barrier_ev": null, "hole_barrier_ev": null, "percent_with_a_gap": 10.0}, "partly_crystallised": false, "strongest_bragg_peak_of_the_cations": 0.165, "mean_atom_of_the_channel_faces": {"bonds_to_insulator_anions": 1.938, "bonds_to_insulator_cations": 0.125, "bonds_along_the_face": 0.25, "share_with_under_four_bonds": 0.062}, "largest_force_left_ev_angstrom": 0.162, "quench_ps": 13.8, "structure_from_learned_potential": {"lattice_angstrom": [[11.229, 0.0, 0.0], [0.0, 11.229, 0.0], [0.0, 0.0, 31.594]], "sites_fractional": [["Ge", 0.0091, 0.9634, 0.4676], ["Ge", 0.3023, 0.3031, 0.4344], ["Ge", 0.0152, 0.4696, 0.4494], ["Ge", 0.294, 0.7848, 0.439], ["Ge", 0.505, 0.9827, 0.4298], ["Ge", 0.7396, 0.1994, 0.4374], ["Ge", 0.4646, 0.4614, 0.4408], ["Ge", 0.7813, 0.7812, 0.4388], ["Ge", 0.3808, 0.1313, 0.3965], ["Ge", 0.3846, 0.6247, 0.397], ["Ge", 0.8926, 0.0962, 0.3937], ["Ge", 0.8912, 0.6165, 0.4051], ["Si", 0.139, 0.3811, 0.3951], ["Si", 0.1285, 0.8894, 0.4047], ["Si", 0.6297, 0.3698, 0.4034], ["Si", 0.6367, 0.8645, 0.3897], ["Si", 0.2471, 0.0057, 0.357], ["Si", 0.2529, 0.5084, 0.3538], ["Si", 0.7501, 0.9989, 0.351], ["Si", 0.7532, 0.4999, 0.3597], ["Ge", 0.0038, 0.2521, 0.3556], ["Ge", 0.0079, 0.7534, 0.3593], ["Ge", 0.5089, 0.2558, 0.3543], ["Ge", 0.5033, 0.7464, 0.3518], ["Ge", 0.1264, 0.1236, 0.311], ["Ge", 0.3736, 0.3764, 0.311], ["Ge", 0.1264, 0.6236, 0.311], ["Ge", 0.3736, 0.8764, 0.311], ["Ge", 0.6264, 0.1236, 0.311], ["Ge", 0.8736, 0.3764, 0.311], ["Ge", 0.6264, 0.6236, 0.311], ["Ge", 0.8736, 0.8764, 0.311], ["Ge", 0.0014, 0.9986, 0.2656], ["Ge", 0.2486, 0.2514, 0.2656], ["Ge", 0.0014, 0.4986, 0.2656], ["Ge", 0.2486, 0.7514, 0.2656], ["Ge", 0.5014, 0.9986, 0.2656], ["Ge", 0.7486, 0.2514, 0.2656], ["Ge", 0.5014, 0.4986, 0.2656], ["Ge", 0.7486, 0.7514, 0.2656], ["Ge", 0.3736, 0.1236, 0.2211], ["Ge", 0.3736, 0.6236, 0.2211], ["Ge", 0.8736, 0.1236, 0.2211], ["Ge", 0.8736, 0.6236, 0.2211], ["Si", 0.1264, 0.3764, 0.2211], ["Si", 0.1264, 0.8764, 0.2211], ["Si", 0.6264, 0.3764, 0.2211], ["Si", 0.6264, 0.8764, 0.2211], ["Si", 0.2486, 0.9986, 0.1777], ["Si", 0.2486, 0.4986, 0.1777], ["Si", 0.7486, 0.9986, 0.1777], ["Si", 0.7486, 0.4986, 0.1777], ["Ge", 0.0014, 0.2514, 0.1777], ["Ge", 0.0014, 0.7514, 0.1777], ["Ge", 0.5014, 0.2514, 0.1777], ["Ge", 0.5014, 0.7514, 0.1777], ["Ge", 0.1264, 0.1236, 0.1333], ["Ge", 0.3736, 0.3764, 0.1333], ["Ge", 0.1264, 0.6236, 0.1333], ["Ge", 0.3736, 0.8764, 0.1333], ["Ge", 0.6264, 0.1236, 0.1333], ["Ge", 0.8736, 0.3764, 0.1333], ["Ge", 0.6264, 0.6236, 0.1333], ["Ge", 0.8736, 0.8764, 0.1333], ["Ge", 0.9984, 0.9991, 0.0851], ["Ge", 0.2421, 0.2554, 0.0886], ["Ge", 0.0087, 0.4915, 0.088], ["Ge", 0.2491, 0.7526, 0.086], ["Ge", 0.4942, 0.0068, 0.0899], ["Ge", 0.748, 0.2563, 0.0833], ["Ge", 0.4984, 0.5105, 0.0857], ["Ge", 0.738, 0.7598, 0.088], ["Ge", 0.3574, 0.1199, 0.046], ["Ge", 0.3655, 0.6259, 0.0361], ["Ge", 0.8689, 0.1217, 0.035], ["Ge", 0.8788, 0.6292, 0.0524], ["Si", 0.13, 0.372, 0.0375], ["Si", 0.1492, 0.9001, 0.0422], ["Si", 0.6259, 0.3941, 0.0402], ["Si", 0.6042, 0.8846, 0.0435], ["Si", 0.228, 0.9726, 0.9366], ["Si", 0.2707, 0.432, 0.984], ["Si", 0.7103, 0.0101, 0.9982], ["Si", 0.7768, 0.5096, 0.0035], ["Ge", 0.0535, 0.1957, 0.9901], ["Ge", 0.0215, 0.7508, 0.0141], ["Ge", 0.4469, 0.3053, 0.01], ["Ge", 0.4619, 0.7983, 0.9863], ["N", 0.5061, 0.2403, 0.6132], ["O", 0.9725, 0.52, 0.6674], ["N", 0.6916, 0.9128, 0.5307], ["O", 0.9101, 0.5173, 0.5643], ["Si", 0.0479, 0.7758, 0.9142], ["Si", 0.3902, 0.4662, 0.8167], ["Si", 0.4957, 0.1151, 0.9294], ["N", 0.2547, 0.29, 0.7006], ["Si", 0.2113, 0.1095, 0.7765], ["Si", 0.6605, 0.7577, 0.5283], ["O", 0.0294, 0.9221, 0.5209], ["Si", 0.5967, 0.1257, 0.7223], ["N", 0.0365, 0.5779, 0.8222], ["O", 0.4754, 0.409, 0.9102], ["O", 0.0696, 0.1576, 0.7748], ["Si", 0.1818, 0.625, 0.5171], ["N", 0.6907, 0.9818, 0.8838], ["O", 0.7281, 0.6734, 0.5675], ["Si", 0.2912, 0.1904, 0.9465], ["N", 0.8591, 0.0591, 0.6876], ["N", 0.0227, 0.6934, 0.9606], ["O", 0.6928, 0.1241, 0.5809], ["Si", 0.3137, 0.4143, 0.6731], ["Si", 0.9033, 0.621, 0.9335], ["O", 0.1289, 0.7575, 0.7986], ["Si", 0.4679, 0.7052, 0.8509], ["O", 0.7224, 0.1763, 0.7407], ["Si", 0.8522, 0.6158, 0.5948], ["O", 0.356, 0.7878, 0.8343], ["N", 0.9847, 0.9157, 0.8351], ["Si", 0.1347, 0.8662, 0.5522], ["N", 0.8177, 0.3284, 0.6756], ["N", 0.1668, 0.7068, 0.8892], ["O", 0.9164, 0.4871, 0.914], ["N", 0.2962, 0.5557, 0.9516], ["Si", 0.6961, 0.9803, 0.5806], ["O", 0.2205, 0.6801, 0.472], ["O", 0.7074, 0.8539, 0.6688], ["O", 0.7935, 0.5397, 0.7239], ["N", 0.0352, 0.3265, 0.8409], ["Si", 0.7645, 0.4327, 0.7642], ["N", 0.7944, 0.1544, 0.4922], ["Si", 0.9859, 0.9865, 0.7058], ["O", 0.2824, 0.2265, 0.7888], ["Si", 0.7801, 0.1936, 0.692], ["O", 0.817, 0.943, 0.6058], ["N", 0.0747, 0.5136, 0.502], ["O", 0.4539, 0.4254, 0.6895], ["O", 0.7093, 0.7124, 0.4832], ["N", 0.083, 0.9242, 0.9148], ["O", 0.1035, 0.1194, 0.8743], ["N", 0.2498, 0.5206, 0.8326], ["Si", 0.5918, 0.1268, 0.621], ["O", 0.482, 0.8438, 0.6843], ["O", 0.7437, 0.9359, 0.8043], ["Si", 0.8223, 0.9352, 0.658], ["O", 0.2345, 0.327, 0.9471], ["O", 0.4048, 0.8523, 0.7593], ["Si", 0.4625, 0.3655, 0.5948], ["Si", 0.7361, 0.1493, 0.8941], ["N", 0.6463, 0.1354, 0.6705], ["N", 0.1779, 0.1027, 0.9667], ["N", 0.7366, 0.5517, 0.799], ["N", 0.9806, 0.2868, 0.5365], ["N", 0.5739, 0.1809, 0.8868], ["O", 0.2064, 0.1692, 0.5511], ["Si", 0.0321, 0.7985, 0.6355], ["Si", 0.8787, 0.8905, 0.7942], ["N", 0.8736, 0.3399, 0.772], ["N", 0.4077, 0.109, 0.5052], ["Si", 0.0903, 0.5861, 0.6867], ["O", 0.6474, 0.3911, 0.8518], ["O", 0.5469, 0.5657, 0.9596], ["N", 0.3002, 0.8344, 0.9509], ["O", 0.4959, 0.9793, 0.822], ["Si", 0.8334, 0.4727, 0.6752], ["Si", 0.4345, 0.534, 0.9285], ["N", 0.1208, 0.3902, 0.7699], ["N", 0.7732, 0.6141, 0.9618], ["N", 0.5904, 0.789, 0.9411], ["Si", 0.6458, 0.6478, 0.9353], ["O", 0.1195, 0.6995, 0.6562], ["Si", 0.9328, 0.2217, 0.4921], ["Si", 0.6287, 0.9265, 0.838], ["Si", 0.6658, 0.9181, 0.9317], ["Si", 0.4951, 0.3675, 0.7349], ["O", 0.6335, 0.0545, 0.457], ["O", 0.2442, 0.2795, 0.4846], ["N", 0.1279, 0.3939, 0.5779], ["O", 0.5237, 0.7108, 0.5346], ["N", 0.0975, 0.0608, 0.6819], ["O", 0.6267, 0.4004, 0.7502], ["N", 0.4985, 0.5728, 0.8261], ["Si", 0.576, 0.8481, 0.6465], ["N", 0.5956, 0.0331, 0.9593], ["N", 0.9509, 0.8648, 0.6733], ["O", 0.5005, 0.5175, 0.4915], ["Si", 0.0052, 0.2913, 0.7851], ["Si", 0.8741, 0.3595, 0.9371], ["O", 0.491, 0.2214, 0.7323], ["N", 0.3756, 0.3422, 0.5493], ["O", 0.9381, 0.7234, 0.6054], ["Si", 0.0028, 0.0105, 0.8771], ["Si", 0.5341, 0.3233, 0.8736], ["N", 0.3773, 0.4245, 0.7644], ["O", 0.8672, 0.4017, 0.987], ["N", 0.5696, 0.964, 0.611], ["Si", 0.2554, 0.3356, 0.7547], ["N", 0.874, 0.7416, 0.7787], ["N", 0.2676, 0.8964, 0.5343], ["Si", 0.1653, 0.6484, 0.8401], ["N", 0.4346, 0.2199, 0.9606], ["Si", 0.1278, 0.0454, 0.6289], ["O", 0.6692, 0.6033, 0.8862], ["Si", 0.3755, 0.9078, 0.8048], ["Si", 0.7408, 0.6696, 0.7635], ["Si", 0.0941, 0.2411, 0.5699], ["O", 0.0032, 0.2806, 0.9304], ["N", 0.6307, 0.751, 0.7485], ["N", 0.846, 0.9248, 0.4598], ["N", 0.7599, 0.5541, 0.6325], ["O", 0.4278, 0.3395, 0.8389], ["Si", 0.6442, 0.5325, 0.8407], ["O", 0.272, 0.072, 0.7314], ["Si", 0.5319, 0.8519, 0.7334], ["Si", 0.1132, 0.4456, 0.8204], ["N", 0.3434, 0.0664, 0.9157], ["Si", 0.0054, 0.2271, 0.8797], ["O", 0.7863, 0.9274, 0.9628], ["O", 0.9185, 0.7241, 0.8957], ["O", 0.2151, 0.5149, 0.6872], ["Si", 0.3604, 0.9717, 0.5077], ["N", 0.7645, 0.274, 0.9217], ["O", 0.0538, 0.6295, 0.7341], ["N", 0.8882, 0.1205, 0.8768], ["Si", 0.2302, 0.1407, 0.6886], ["O", 0.5709, 0.9928, 0.7375], ["N", 0.4127, 0.6587, 0.898], ["N", 0.5385, 0.5044, 0.5792], ["O", 0.2637, 0.1051, 0.6387], ["N", 0.9964, 0.9376, 0.758], ["Si", 0.0986, 0.9071, 0.7984], ["N", 0.2323, 0.978, 0.804], ["N", 0.1064, 0.9056, 0.6051], ["O", 0.9155, 0.3376, 0.4586], ["Si", 0.0067, 0.6664, 0.7799], ["Si", 0.3219, 0.2185, 0.5242], ["O", 0.1138, 0.7195, 0.5472], ["N", 0.3039, 0.5674, 0.544], ["Si", 0.0152, 0.4357, 0.5444], ["O", 0.0477, 0.1488, 0.6051], ["O", 0.5647, 0.7165, 0.6235], ["Si", 0.285, 0.6973, 0.9247], ["Si", 0.6296, 0.5973, 0.6077], ["O", 0.5878, 0.7879, 0.8463], ["N", 0.4069, 0.8899, 0.4632], ["Si", 0.2717, 0.4376, 0.5735], ["Si", 0.4612, 0.5742, 0.537], ["O", 0.0236, 0.1226, 0.4715], ["Si", 0.7438, 0.0072, 0.49], ["N", 0.3386, 0.4273, 0.621]]}, "structure_after_r2scan": {"lattice_angstrom": [[11.229, 0.0, 0.0], [0.0, 11.229, 0.0], [0.0, 0.0, 31.594]], "sites_fractional": [["Ge", 0.0017, 0.9564, 0.4698], ["Ge", 0.2974, 0.2996, 0.4363], ["Ge", 0.0079, 0.4652, 0.4515], ["Ge", 0.2879, 0.7779, 0.4414], ["Ge", 0.4951, 0.9786, 0.4321], ["Ge", 0.723, 0.1955, 0.4423], ["Ge", 0.4571, 0.4583, 0.4423], ["Ge", 0.7734, 0.7755, 0.4407], ["Ge", 0.3765, 0.1291, 0.3981], ["Ge", 0.3794, 0.6227, 0.3981], ["Ge", 0.8715, 0.1122, 0.3932], ["Ge", 0.887, 0.6146, 0.4066], ["Si", 0.1347, 0.3798, 0.3974], ["Si", 0.1252, 0.8836, 0.4064], ["Si", 0.6225, 0.3686, 0.4044], ["Si", 0.6292, 0.8622, 0.3923], ["Si", 0.2446, 0.0024, 0.3577], ["Si", 0.2493, 0.5052, 0.3541], ["Si", 0.7456, 0.993, 0.3518], ["Si", 0.7513, 0.4967, 0.3603], ["Ge", 0.0035, 0.2517, 0.3559], ["Ge", 0.0054, 0.7505, 0.3597], ["Ge", 0.5055, 0.2519, 0.3547], ["Ge", 0.4999, 0.7435, 0.3523], ["Ge", 0.1264, 0.1236, 0.311], ["Ge", 0.3736, 0.3764, 0.311], ["Ge", 0.1264, 0.6236, 0.311], ["Ge", 0.3736, 0.8764, 0.311], ["Ge", 0.6264, 0.1236, 0.311], ["Ge", 0.8736, 0.3764, 0.311], ["Ge", 0.6264, 0.6236, 0.311], ["Ge", 0.8736, 0.8764, 0.311], ["Ge", 0.0014, 0.9986, 0.2656], ["Ge", 0.2486, 0.2514, 0.2656], ["Ge", 0.0014, 0.4986, 0.2656], ["Ge", 0.2486, 0.7514, 0.2656], ["Ge", 0.5014, 0.9986, 0.2656], ["Ge", 0.7486, 0.2514, 0.2656], ["Ge", 0.5014, 0.4986, 0.2656], ["Ge", 0.7486, 0.7514, 0.2656], ["Ge", 0.3736, 0.1236, 0.2211], ["Ge", 0.3736, 0.6236, 0.2211], ["Ge", 0.8736, 0.1236, 0.2211], ["Ge", 0.8736, 0.6236, 0.2211], ["Si", 0.1264, 0.3764, 0.2211], ["Si", 0.1264, 0.8764, 0.2211], ["Si", 0.6264, 0.3764, 0.2211], ["Si", 0.6264, 0.8764, 0.2211], ["Si", 0.2486, 0.9986, 0.1777], ["Si", 0.2486, 0.4986, 0.1777], ["Si", 0.7486, 0.9986, 0.1777], ["Si", 0.7486, 0.4986, 0.1777], ["Ge", 0.0014, 0.2514, 0.1777], ["Ge", 0.0014, 0.7514, 0.1777], ["Ge", 0.5014, 0.2514, 0.1777], ["Ge", 0.5014, 0.7514, 0.1777], ["Ge", 0.1264, 0.1236, 0.1333], ["Ge", 0.3736, 0.3764, 0.1333], ["Ge", 0.1264, 0.6236, 0.1333], ["Ge", 0.3736, 0.8764, 0.1333], ["Ge", 0.6264, 0.1236, 0.1333], ["Ge", 0.8736, 0.3764, 0.1333], ["Ge", 0.6264, 0.6236, 0.1333], ["Ge", 0.8736, 0.8764, 0.1333], ["Ge", 1.0, 0.9937, 0.0855], ["Ge", 0.2413, 0.2514, 0.0863], ["Ge", 0.0084, 0.4915, 0.0891], ["Ge", 0.2474, 0.7522, 0.0872], ["Ge", 0.5, 0.0007, 0.0889], ["Ge", 0.75, 0.2542, 0.0843], ["Ge", 0.497, 0.5128, 0.0873], ["Ge", 0.7398, 0.7559, 0.0899], ["Ge", 0.4165, 0.1715, 0.0508], ["Ge", 0.3519, 0.6157, 0.0388], ["Ge", 0.8638, 0.1141, 0.0372], ["Ge", 0.8785, 0.6284, 0.0532], ["Si", 0.1206, 0.3678, 0.038], ["Si", 0.1512, 0.8959, 0.0418], ["Si", 0.6326, 0.3994, 0.0434], ["Si", 0.606, 0.871, 0.0443], ["Si", 0.2138, 0.963, 0.9439], ["Si", 0.2657, 0.4371, 0.9892], ["Si", 0.7131, 0.9957, 0.0009], ["Si", 0.7784, 0.507, 0.0057], ["Ge", 0.0382, 0.1931, 0.9943], ["Ge", 0.0212, 0.7445, 0.0154], ["Ge", 0.4605, 0.3429, 0.0077], ["Ge", 0.4583, 0.7814, 0.9896], ["N", 0.496, 0.2333, 0.6179], ["O", 0.9609, 0.5075, 0.6707], ["N", 0.6821, 0.9049, 0.5329], ["O", 0.9002, 0.5061, 0.5665], ["Si", 0.0404, 0.7684, 0.916], ["Si", 0.3774, 0.4551, 0.8201], ["Si", 0.4856, 0.1049, 0.9403], ["N", 0.2441, 0.2772, 0.7037], ["Si", 0.2003, 0.0975, 0.779], ["Si", 0.6518, 0.7492, 0.5299], ["O", 0.0214, 0.9165, 0.5234], ["Si", 0.5831, 0.1129, 0.7254], ["N", 0.0259, 0.5687, 0.8255], ["O", 0.461, 0.3944, 0.9182], ["O", 0.0587, 0.1459, 0.7783], ["Si", 0.1739, 0.6184, 0.5194], ["N", 0.6739, 0.9772, 0.8866], ["O", 0.7184, 0.6636, 0.5698], ["Si", 0.28, 0.1778, 0.9597], ["N", 0.8467, 0.0477, 0.6903], ["N", 0.0166, 0.6838, 0.9624], ["O", 0.6807, 0.1156, 0.5837], ["Si", 0.302, 0.4025, 0.6756], ["Si", 0.8962, 0.6142, 0.9349], ["O", 0.1177, 0.7474, 0.801], ["Si", 0.4588, 0.695, 0.8526], ["O", 0.7088, 0.1624, 0.744], ["Si", 0.8426, 0.6048, 0.5967], ["O", 0.3457, 0.7763, 0.8364], ["N", 0.9746, 0.9064, 0.8385], ["Si", 0.1261, 0.8582, 0.5545], ["N", 0.8025, 0.3193, 0.6817], ["N", 0.1581, 0.701, 0.8908], ["O", 0.911, 0.4804, 0.9161], ["N", 0.2845, 0.5486, 0.9521], ["Si", 0.6843, 0.9715, 0.5828], ["O", 0.2132, 0.6746, 0.4746], ["O", 0.6954, 0.8444, 0.6716], ["O", 0.7817, 0.5301, 0.7268], ["N", 0.0231, 0.3164, 0.8441], ["Si", 0.7535, 0.4198, 0.7661], ["N", 0.7876, 0.1478, 0.4948], ["Si", 0.974, 0.9749, 0.708], ["O", 0.272, 0.2138, 0.7917], ["Si", 0.7675, 0.1812, 0.6955], ["O", 0.8044, 0.9327, 0.6082], ["N", 0.067, 0.5072, 0.5046], ["O", 0.4412, 0.4131, 0.693], ["O", 0.704, 0.7043, 0.4854], ["N", 0.0721, 0.9172, 0.9199], ["O", 0.0942, 0.1094, 0.8779], ["N", 0.2384, 0.5106, 0.8363], ["Si", 0.5797, 0.1171, 0.6233], ["O", 0.4708, 0.8315, 0.6867], ["O", 0.7339, 0.9259, 0.8077], ["Si", 0.8111, 0.9238, 0.6602], ["O", 0.2395, 0.3168, 0.9564], ["O", 0.394, 0.8388, 0.7617], ["Si", 0.4529, 0.3571, 0.5974], ["Si", 0.7262, 0.1422, 0.8993], ["N", 0.6326, 0.1257, 0.6735], ["N", 0.1604, 0.0942, 0.9751], ["N", 0.7264, 0.5376, 0.8018], ["N", 0.9725, 0.2782, 0.5386], ["N", 0.5568, 0.1776, 0.8989], ["O", 0.1974, 0.1621, 0.5529], ["Si", 0.0217, 0.7873, 0.6379], ["Si", 0.8681, 0.879, 0.7969], ["N", 0.8623, 0.3267, 0.7754], ["N", 0.3987, 0.1015, 0.5082], ["Si", 0.079, 0.5743, 0.6894], ["O", 0.6301, 0.3783, 0.8566], ["O", 0.5378, 0.5594, 0.962], ["N", 0.2884, 0.8245, 0.9547], ["O", 0.4838, 0.9685, 0.8248], ["Si", 0.8212, 0.4632, 0.6777], ["Si", 0.4241, 0.5278, 0.9308], ["N", 0.1105, 0.3782, 0.7736], ["N", 0.7666, 0.6072, 0.9636], ["N", 0.5849, 0.7801, 0.9448], ["Si", 0.6382, 0.6385, 0.9368], ["O", 0.108, 0.6883, 0.6594], ["Si", 0.926, 0.2161, 0.4935], ["Si", 0.6172, 0.917, 0.8403], ["Si", 0.6588, 0.9097, 0.9339], ["Si", 0.4835, 0.3549, 0.7379], ["O", 0.6248, 0.0499, 0.4602], ["O", 0.237, 0.2745, 0.4863], ["N", 0.1184, 0.3855, 0.5805], ["O", 0.5159, 0.7014, 0.5368], ["N", 0.0863, 0.049, 0.6845], ["O", 0.615, 0.3874, 0.7534], ["N", 0.4876, 0.5599, 0.8298], ["Si", 0.5645, 0.8376, 0.6487], ["N", 0.5944, 0.0227, 0.965], ["N", 0.9392, 0.8533, 0.6757], ["O", 0.4907, 0.5079, 0.494], ["Si", 0.9949, 0.2796, 0.7879], ["Si", 0.8692, 0.354, 0.9392], ["O", 0.4786, 0.2087, 0.7362], ["N", 0.3658, 0.3328, 0.5525], ["O", 0.9279, 0.7122, 0.6078], ["Si", 0.9935, 0.0006, 0.8807], ["Si", 0.5168, 0.3134, 0.8794], ["N", 0.3671, 0.4106, 0.7685], ["O", 0.866, 0.397, 0.9894], ["N", 0.5586, 0.9554, 0.614], ["Si", 0.2444, 0.3234, 0.7576], ["N", 0.862, 0.73, 0.7818], ["N", 0.2598, 0.8894, 0.5377], ["Si", 0.1554, 0.6402, 0.8417], ["N", 0.422, 0.1888, 0.9835], ["Si", 0.1178, 0.0348, 0.6312], ["O", 0.6599, 0.591, 0.8884], ["Si", 0.3642, 0.8962, 0.8066], ["Si", 0.7299, 0.6557, 0.7657], ["Si", 0.085, 0.2325, 0.5721], ["O", 0.9976, 0.2734, 0.9336], ["N", 0.618, 0.7371, 0.7521], ["N", 0.8386, 0.9179, 0.4625], ["N", 0.75, 0.5439, 0.6348], ["O", 0.4092, 0.3314, 0.8458], ["Si", 0.6333, 0.5186, 0.843], ["O", 0.2598, 0.0586, 0.734], ["Si", 0.5211, 0.8383, 0.7355], ["Si", 0.1019, 0.4361, 0.8234], ["N", 0.335, 0.0604, 0.9284], ["Si", 0.9957, 0.2167, 0.8827], ["O", 0.7836, 0.9154, 0.9638], ["O", 0.9094, 0.719, 0.8982], ["O", 0.2025, 0.5013, 0.6908], ["Si", 0.3484, 0.9653, 0.5095], ["N", 0.7573, 0.2689, 0.9256], ["O", 0.0427, 0.6169, 0.7371], ["N", 0.8786, 0.1092, 0.8832], ["Si", 0.2184, 0.1283, 0.6912], ["O", 0.5586, 0.9798, 0.7405], ["N", 0.4058, 0.6528, 0.9007], ["N", 0.5287, 0.495, 0.5818], ["O", 0.2539, 0.0927, 0.6418], ["N", 0.9842, 0.9272, 0.7609], ["Si", 0.0872, 0.8969, 0.801], ["N", 0.2215, 0.9669, 0.8073], ["N", 0.0961, 0.8949, 0.6079], ["O", 0.9104, 0.3336, 0.4612], ["Si", 0.9945, 0.6545, 0.7826], ["Si", 0.3124, 0.2121, 0.5259], ["O", 0.1047, 0.7121, 0.5497], ["N", 0.2947, 0.5598, 0.5468], ["Si", 0.0071, 0.4271, 0.5463], ["O", 0.0398, 0.1396, 0.6074], ["O", 0.5554, 0.7061, 0.626], ["Si", 0.2757, 0.6912, 0.9263], ["Si", 0.6207, 0.5886, 0.6092], ["O", 0.5784, 0.7784, 0.8497], ["N", 0.3994, 0.8837, 0.4662], ["Si", 0.262, 0.4299, 0.5761], ["Si", 0.4515, 0.5655, 0.5393], ["O", 0.0155, 0.116, 0.4729], ["Si", 0.7369, 0.0001, 0.4922], ["N", 0.3287, 0.4185, 0.6239]]}, "definitions": "The barrier for holes is the channel's valence edge less the insulator's, and that for electrons is the insulator's conduction edge less the channel's. By our own rule, the glass's valence edge passes over one filled level for every 20 anions, which in oxides usually puts it 0.2 to 0.7 eV under the highest, and with nitrogen can put it further. Its conduction edge passes over up to as many empty levels that are spread over fewer than ten atoms.", "notes_on_the_results": {"why_null": "Most of this design's stacks have no gap, so charge can cross their interfaces and pin the line-up. The mean barriers are left null, as are those of each stack with no gap."}, "run_times": ["r²SCAN and HSE06 on the channel's crystal in our DFT code (8 atoms): 227 s on 16 vCPUs (AMD EPYC).", "melt, quench and vibrations of the glass with PET-MAD, 6 runs (125 atoms): 1,807 to 3,124 s each on 4 vCPUs (AMD EPYC).", "r²SCAN relaxation of the glass in our DFT code, 5 runs (125 atoms): 89 to 434 s each on 16 vCPUs (AMD EPYC).", "levels of the glass in our DFT code, once with HSE06 and twice with dielectric-dependent PBE0, 5 runs (125 atoms): 281 to 481 s each on 16 vCPUs (AMD EPYC, Intel Xeon).", "r²SCAN relaxation of the glass in our DFT code, with no result: 279 s on 16 vCPUs (AMD EPYC).", "melt and quench of the insulator on the channel with PET-MAD, 10 runs (249 atoms): 1,032 to 2,041 s each on 16 vCPUs (AMD EPYC).", "r²SCAN relaxation of the stack in our DFT code, 10 runs (249 atoms): 217 to 442 s each on 16 vCPUs (AMD EPYC, Intel Xeon)."]}